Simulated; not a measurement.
{"formula": "ThCu2Sn2", "space_group": "P4/nmm", "property": "Seebeck coefficient against doping and temperature", "of": {"carriers": "electrons"}, "method": {"name": "Boltzmann equation at a constant relaxation time, on HSE06's bands with spin–orbit coupling, as our own script fitted them to its levels and r²SCAN's", "program": "The DFT code and BoltzTraP2 26.3.1", "known_error": "In our tests on five undoped semimetals at 300 K, it had the wrong sign in two, and missed the measured coefficients by 8 to 79 μV/K, while it gave another, Fe₂VAl, a false gap of about 1 eV. In later tests with the DFT code on ScAs and WSi₂, whose bands overlap by over 1 eV, it had the right signs, and missed their small coefficients by up to 7 μV/K. Our only test on a doped crystal whose bands overlap by over 0.1 eV in r²SCAN was Cu₃SbSe₄, which is really a semiconductor, and there it missed measured coefficients by up to 370 μV/K."}, "notes": ["BoltzTraP2 interpolated the bands from 678 k-points that symmetry leaves distinct, and misses further points near the edges by about 14 meV.", "Each mass is that of one parabolic band with as many electrons and the same conductivity or Seebeck coefficient. Those are of the electrons alone, and count the undoped crystal's own among them.", "The values without an axis are for grains of all orientations side by side.", "While one sign of carrier conducts, the coefficient depends on how the relaxation time changes with energy, and not on its length. The second set of values has scattering in proportion to the density of states, which in doped crystals missed measurements by more, nearly always falling short, and sometimes had the wrong sign. Among undoped semimetals it had the measured sign in CoSi, NbP, NbAs, TaAs and ScAs, but on r²SCAN's bands not in Fe₂VAl.", "Doping only moves the Fermi level in the static crystal's bands, which is crude at 10²¹ per cm³. Phonon drag and polarons are left out, and whether the crystal can be so doped or so heated isn't calculated.", "The remaining notes are on the crystal's structure and ground state.", "r²SCAN puts grey tin, the reference for Sn, about 0.1 eV per atom too far below white tin, the metal (against the real difference in Mehl et al., arXiv:2010.07168). So a metal's formation energy can be about 0.1 eV too high for each Sn atom, as our fit to measured intermetallics also finds, with a wide scatter. That changes its energy above the hull only where elemental Sn is a competing phase."], "caution": "Some of these results are doubtful; see the notes after them.", "values": {"seebeck_coefficient_microvolt_per_K": null}, "structure": {"origin_choice": 2, "cell": {"a": 4.439, "c": 10.545}, "sites": [["Th", "2c", 0.25, 0.25, 0.2394], ["Cu", "2a", 0.75, 0.25, 0], ["Cu", "2c", 0.25, 0.25, 0.6356], ["Sn", "2b", 0.75, 0.25, 0.5], ["Sn", "2c", 0.25, 0.25, 0.872]], "relaxed_in": "r²SCAN", "starting_structure": "a calculated one from the Materials Project"}, "ground_state": {"method": "r²SCAN", "program": "dft", "energy_above_hull_meV_per_atom": 12, "magnetic_order": "none"}, "notes_on_the_results": {"notes": ["The interpolation misses further points near the edges by about 14 meV, which is more than our check allows. So the figures are only a guide, and aren't counted as this crystal's values.", "The bands are r²SCAN's, corrected by a fit to HSE06's own levels at 60 k-points. Near the edges the fit misses a point that is left out of it by about 30 meV, on average.", "The bands have an overlap of 0.68 eV, against an overlap of 0.62 eV in r²SCAN with spin–orbit coupling. A narrow gap or an overlap can change much with the method, and these results with it. HSE06 was made self-consistent on a thin k-mesh, which can widen a narrow gap by about 0.05 eV. HSE06 places f bands only roughly, so these results would be unreliable if the narrow f bands of Th lay near a band edge, which this calculation doesn't tell.", "Within 0.3 eV of their bottom, the conduction bands have minima at a point near k = (0.44, 0, 0.5) (4 valleys), at a point near k = (0.27, 0.08, 0.5) (8 valleys, 0.02 eV higher), at a point near k = (0.36, 0.04, 0.5) (8 valleys, 0.07 eV higher), at a point near k = (0.42, 0.05, 0) (8 valleys, 0.11 eV higher) and further off at other points. Here k is in the reciprocal axes of the conventional cell. Near the conduction band's bottom the fit misses one of HSE06's own levels by 31 meV, so a valley there may be only the fit's, and the electrons' masses and coefficients may be well off. Valleys with a barrier of under 15 meV between them count as one.", "If the real crystal has a gap, even HSE06 may leave it too narrow or closed, since the structure was relaxed without one, which can move the bonds that set it.", "The undoped crystal's own electrons and holes change the coefficient by 10 μV/K or more up to 10²¹ per cm³ at 300 K, up to 10²¹ at 600 K and up to 10²¹ at 900 K, and the second set's often at heavier doping and lower temperature too. Those values hang on the overlap, and on giving electrons and holes the same relaxation time.", "The undoped values hang on the overlap, and the coefficient above all on the assumption that electrons and holes have the same relaxation time.", "The highest power factor is sought among the dopings of 10¹⁷ to 10²¹ per cm³ that give the coefficient the carriers' own sign, and leave the Fermi level within 0.5 eV of the overlap. At 300, 600 and 900 K its coefficient is under 100 μV/K in size, so the carriers' own conduction of heat would leave a poor thermoelectric.", "The remaining notes are on the crystal's structure and ground state.", "Learned potentials relaxed some other structures of this formula and put them higher, and DFT didn't calculate them, so one may still be lower."]}, "run_times": {"this_property": ["r²SCAN+SOC single point with band energies, 13 runs (10 atoms, 256 k-points): from 21 s (bands at 4 k-points) to 55 s (bands at 88 k-points) on 16 vCPUs (AMD EPYC), summing to 8.2 min.", "Gaussian-process model of a hybrid's correction to the bands, 5 runs: 2 to 3 s each on 4 vCPUs, summing to 12 s.", "HSE06+SOC single point with band energies, 4 runs (10 atoms, 16 k-points, light settings): from 84 s (bands at 12 k-points) to 2.3 min (bands at 18 k-points) on 16 vCPUs (AMD EPYC), summing to 6.6 min.", "BoltzTraP2, band interpolation and Boltzmann transport (10 atoms, 13 bands, 678 irreducible k-points): 14 s on 4 vCPUs (Intel Xeon).", "BoltzTraP2, band interpolation and search for valleys (10 atoms, 13 bands, 678 irreducible k-points): 14 s on 4 vCPUs (AMD EPYC).", "Together these used 4.0 vCPU-hours."]}}